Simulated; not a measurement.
{"formula": "K2NaCdBr5", "space_group": "Cmc2_1", "property": "relaxed structure and formation energy", "method": {"name": "r²SCAN+rVV10", "program": "dft"}, "notes": ["A learned potential took the relaxation's first steps, and DFT finished it. No distortion of lower symmetry was looked for, except any that an order of spins or orbitals brings, so the crystal may be unstable against one.", "The hull is built from a list of measured and predicted phases of these elements, in the same method. Most of those were relaxed by a learned potential and then loosely by DFT, which in a few left the potential's cell as it was.", "A label such as K1 counts that element's sites, in the structure's order.", "The formation energy is relative to bcc K, bcc Na, hcp Cd and solid Br₂.", "Our list of phases has no other structure of this formula, so none was compared.", "The gap of a halide in r²SCAN+rVV10 is typically 25 to 35% too narrow, by our tests."], "structure": {"cell": {"a": 4.333, "b": 18.285, "c": 13.771}, "sites": [["K", "4a", 0, 0.1129, 0], ["K", "4a", 0, 0.1502, 0.3797], ["Na", "4a", 0, 0.2133, 0.6694], ["Cd", "4a", 0, 0.4724, 0.2442], ["Br", "4a", 0, 0.0498, 0.6367], ["Br", "4a", 0, 0.2839, 0.0304], ["Br", "4a", 0, 0.3268, 0.3128], ["Br", "4a", 0, 0.3759, 0.6905], ["Br", "4a", 0, 0.4859, 0.9244]], "relaxed_in": "r²SCAN+rVV10", "before_relaxation": {"source": "a calculated one from the Alexandria database", "space_group": "Cmc2_1", "cell": {"a": 4.46, "b": 18.687, "c": 14.216}, "sites": [["K", "4a", 0, 0.1118, 0], ["K", "4a", 0, 0.1505, 0.3754], ["Na", "4a", 0, 0.214, 0.6611], ["Cd", "4a", 0, 0.472, 0.2405], ["Br", "4a", 0, 0.0495, 0.6363], ["Br", "4a", 0, 0.2823, 0.0236], ["Br", "4a", 0, 0.3262, 0.3011], ["Br", "4a", 0, 0.3777, 0.6879], ["Br", "4a", 0, 0.4882, 0.9178]]}}, "values": {"formation_energy_eV_per_atom": -1.618, "energy_above_hull_meV_per_atom": 26, "cohesive_energy_eV_per_atom": 2.92, "band_gap_eV": 3.24, "gap_is_direct": true, "least_direct_gap_eV": 3.24, "density_g_per_cm3": 3.73, "volume_Å3_per_atom": 30.31, "magnetic_order": "none", "dimensions_of_bonding": 3, "is_polar": true, "nearest_neighbours_Å": {"Cd–Br": 2.6, "Na–Br": 2.89, "K–Br": 3.15}, "neighbours": {"K1": "8 Br at 3.15 to 3.54 Å", "K2": "8 Br (7 at 3.23 to 3.42 and 1 at 3.99 Å)", "Na": "6 Br (2 at 2.89, 1 at 2.99 and 3 at 3.02 Å) [NaBr₆ octahedron, angles 82 to 100°]", "Cd": "5 Br at 2.60 to 2.87 Å [CdBr₅ trigonal bipyramid]", "Br1": "2 Cd at 2.66 Å (109° apart), 1 Na at 3.02 Å and 2 K at 3.52 and 3.99 Å", "Br2": "2 Na at 2.89 Å and 3 K (1 at 3.15 and 2 at 3.23 Å)", "Br3": "1 Cd at 2.82 Å, 2 Na at 3.02 Å and 3 K (1 at 3.36 and 2 at 3.54 Å)", "Br4": "1 Cd at 2.87 Å, 1 Na at 2.99 Å and 4 K (2 at 3.41 and 2 at 3.42 Å)", "Br5": "1 Cd at 2.60 Å and 4 K (2 at 3.34 and 2 at 3.36 Å)"}, "lowest_mixture_of_other_formulas": [{"formula": "K4CdBr6", "space_group": "R-3c", "share_of_atoms": 0.407, "formation_energy_eV_per_atom": -1.738, "structure_is_by_analogy": true}, {"formula": "KCdBr3", "space_group": "Pnma", "share_of_atoms": 0.37, "formation_energy_eV_per_atom": -1.446, "structure_is_by_analogy": true}, {"formula": "NaBr", "space_group": "Fm-3m", "share_of_atoms": 0.222, "formation_energy_eV_per_atom": -1.8, "structure_is_from": "the Materials Project"}], "energy_above_that_mixture_meV_per_atom": 26}, "notes_on_the_results": {"notes": ["Through its 6 Br, Na shares edges with 2 Na and 2 Cd, and a corner with 1 Cd. Through its 5 Br, Cd shares edges with 2 Na, and corners with 1 Na and 2 Cd (Cd–Br–Cd 109°). That count leaves out K.", "No moments survive from a start with parallel spins.", "The band gap is direct, at Γ. The valence bands are as high at a point near k = (0, 0.33, 0), to within 0.01 eV. Here k is in the reciprocal axes of the conventional cell."], "on_the_method": {"known_error": "On compounds with a large volume per atom in our tests, it missed measured formation enthalpies by 0.06 eV per atom and volumes by 1.7% on average. Its competing phases and elements may have used any of our builds. Put on one zero, their energies agreed within 0.13 meV per atom in nine of ten, but about one magnetic run in fifty ended in another state."}}, "run_times": {"relaxation_and_ground_state": ["The learned potential PET-MAD, first guess at the structure, which DFT may not use (18 atoms): 19 s on 4 vCPUs (AMD EPYC).", "r²SCAN+rVV10 single point (18 atoms, 20 k-points, spin-polarised): 57 s on 4 vCPUs (Intel Xeon).", "r²SCAN+rVV10 single point (18 atoms, 80 k-points): 15 s on 16 vCPUs (Intel Xeon).", "r²SCAN+rVV10 relaxation (18 atoms, 20 k-points, 5 steps): 18 s on 16 vCPUs (Intel Xeon).", "r²SCAN+rVV10 single point with band energies, 2 runs (18 atoms, 20 k-points): 12 s (bands at 15 k-points) and 26 s (bands at 54 k-points) on 16 vCPUs (Intel Xeon).", "Together these used 24 vCPU-minutes."]}}